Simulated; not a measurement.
{"formula": "TlUS3", "space_group": "Pm-3m", "property": "lattice thermal conductivity", "of": {"temperature_K": 300}, "method": {"name": "harmonic phonons by finite displacements in r²SCAN+rVV10", "program": "Our DFT code for the forces and phonopy 4.13 for the interpolation, with our own scripts for the force constants and sums", "known_error": "In our tests of r²SCAN, 11 of 136 crystals with a measured structure had an imaginary mode, and in 7 crystals whose lowest mode was at 20i to 73i cm⁻¹, VASP's lay within 9 cm⁻¹ of it."}, "notes": ["The vibrations are calculated without spin–orbit coupling, which can shift them with such heavy atoms.", "The remaining notes are on the crystal's structure and ground state.", "A partly filled 5f shell has several states in r²SCAN, and a calculation can end in one that is up to 0.1 eV per atom above the lowest, with another gap and another ranking of the magnetic orders.", "The ground state's moments on uranium are the spins alone, without the orbital moments that spin–orbit coupling brings. The real moments on uranium, and their order, may be quite different, or they may vanish.", "r²SCAN+rVV10 can choose the wrong magnetic order, or give one to a crystal that really has none."], "caution": "Some of these results are doubtful; see the notes after them.", "structure": {"cell": {"a": 5.164}, "sites": [["Tl", "1a", 0, 0, 0], ["U", "1b", 0.5, 0.5, 0.5], ["S", "3c", 0, 0.5, 0.5]], "relaxed_in": "r²SCAN+rVV10", "starting_structure": "a calculated one, made by putting other elements into a structure from the Materials Project or the Crystallography Open Database and relaxing it with the learned potential PET-OMat"}, "values": {"conductivity_W_per_m_K": null}, "ground_state": {"method": "r²SCAN+rVV10", "program": "our DFT code", "energy_above_hull_meV_per_atom": 56, "magnetic_order": "antiferromagnetic"}, "notes_on_the_results": {"notes": ["No conductivity was calculated, since the Boltzmann equation needs every phonon to be real.", "There are imaginary modes at 2 of the 5 wavevectors that were calculated. The lowest calculated mode is 66i cm⁻¹ at R. It has 100% of its kinetic energy on S. S moves furthest. So the crystal would distort at 0 K, unless zero-point motion prevents it. Heat can make such a structure stable, which harmonic phonons can't show.", "The remaining notes are on the crystal's structure and ground state.", "r²SCAN puts the filled 5f levels of uranium too high and the empty ones too low, so the real gap may be much wider than r²SCAN's. The ground state leaves out spin–orbit coupling, which may narrow its gap."]}, "run_times": {"this_property": ["Our DFT code, r²SCAN+rVV10 single point (10 atoms, 128 k-points, spin-polarised): 87 s on 4 vCPUs (Intel Xeon).", "Our DFT code, r²SCAN+rVV10 single point, 11 runs (spin-polarised): from 2.3 min (10 atoms, 128 k-points) to 8.8 min (20 atoms, 64 k-points) on 16 vCPUs (Intel Xeon), summing to 58 min.", "Our DFT code, PBEsol+U single point, 5 runs (10 atoms, spin-polarised): from 7 s (3×3×3 k-mesh, light settings) to 4.4 min (4×4×4 k-mesh) on 4 vCPUs (Intel Xeon), summing to 5.3 min.", "Our DFT code, PBEsol+U search for the lowest filling of the orbitals, 2 runs (10 atoms, 2×2×2 k-mesh, spin-polarised, light settings): 5 s to 2.3 min each on 4 vCPUs (Intel Xeon).", "Our DFT code, PBEsol+U relaxation, 2 runs (10 atoms, spin-polarised): 24 s (5×5×5 k-mesh, 2 steps) and 63 s (4×4×4 k-mesh, 4 steps) on 4 vCPUs (Intel Xeon).", "Our DFT code, PBEsol+U single point with band energies, 2 runs (10 atoms, 5×5×5 k-mesh, spin-polarised): 22 s (bands at 26 k-points) and 24 s (bands at 34 k-points) on 4 vCPUs (Intel Xeon).", "Our DFT code, PBEsol+U DFPT permittivity and Born charges with their ground state (10 atoms, 5×5×5 k-mesh, 6×6×6 k-mesh for the field's response in a reduced basis, 10×10×10 k-mesh for the sum of the electric susceptibility, spin-polarised): 2.1 min on 16 vCPUs (Intel Xeon).", "phonopy, phonon spectrum and thermal properties from given force constants (5 atoms): 1 s on 4 vCPUs (Intel Xeon).", "phonopy, phonon density of states from given force constants (5 atoms): 1 s on 4 vCPUs (Intel Xeon).", "Together these used 17 vCPU-hours."]}}